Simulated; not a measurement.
{"reaction": "AlBr3 + NH3 → AlBr2(NH2) + HBr", "what": "Exchange of Br in aluminium tribromide with NH3, in the gas", "ligands": {"NH2": "amido"}, "about": "Each species is calculated as one uncharged molecule in vacuum, in its lowest form found, whatever its form in a real solid, liquid or vapour. Molecules are chosen to fill series, and some have never been made.", "series": ["Exchange of Br in MBr3 with NH3, in the gas", "Exchange of X in AlX3 with NH3, in the gas", "Exchange of Br in AlBr3 with a co-reactant, in the gas"], "method": {"program": "The DFT code, in Gaussian basis sets, with all electrons and scalar relativity (X2C).", "structures": "Shapes, conformers and spins were searched with the learned potential OrbMol-v2. The lowest few of each spin were then relaxed in PBE0-D3(BJ), which also gave the harmonic vibrations. That used x2c-TZVPPall on C and H, and the energies' basis on other atoms.", "energies": "Single points on those structures, each with a search for lower electronic states, in x2c-TZVPPall (quadruple zeta from K on) with added diffuse functions, and with no counterpoise correction. Open shells are unrestricted, and so is a singlet where that lowers it. Each species has the spin that is lowest in ωB97M-V, which is the main method. ωB97M(2) is a double hybrid.", "CCSD(T)": "On restricted Hartree–Fock orbitals, in x2c-TZVPPall, plus MP2's change on going to x2c-QZVPPall with added diffuse functions. Hf to Hg instead have cc-pwCVTZ-PP and cc-pwCVQZ-PP, with core potentials. The valence is correlated, with any shells just under it, and the rest is frozen. It isn't extrapolated to a complete basis.", "thermal_terms": "An ideal gas at 1 bar, of rigid rotors with PBE0-D3(BJ)'s unscaled harmonic vibrations. The entropy of modes under about 100 cm⁻¹ is damped by Grimme's formula. Only one conformer counts, so entropies and free energies of floppy molecules are rough. All the methods share these terms, and the spin–orbit shift.", "charges_and_bond_orders": "Intrinsic charges and spin populations come from the DFT code's own form of intrinsic atomic orbitals, and bond orders are Wiberg–Mayer indices in similar orbitals.", "spin_orbit_coupling": "Only degenerate radicals' first-order lowering is counted, from their PBE0 orbitals, or for a free atom from the DFT code's built-in PBE atom."}, "check_against_measurements": "This reaction counts as unchecked, as the check had too few cases like it. On 30 measured exchange enthalpies (nearly all the mean, per ligand, of replacing all of a centre's halides, methyls or hydrides with HF or water), ωB97M-V is off by a mean of 5 kJ/mol (11%), and passes the marks that were set beforehand.", "check_of_the_search": "Of 139 random reactions that were searched again, with 2.5 times the effort and other random starts, 0 of 263 species and 2 of 32 saddles came out over 4 kJ/mol lower. The largest fall in a barrier was 41 kJ/mol (13%). The reaction enthalpies moved by a mean of 0.1 kJ/mol (0.04%). That leaves out 1 whose repeat hadn't ended.", "products_less_reactants": {"enthalpy_at_298_K_kJ_per_mol": {"ωB97M-V": 49.5, "PBE0-D3(BJ)": 55.5, "r²SCAN-D4": 51.9, "ωB97M(2)": 52.1, "CCSD(T)": 50.0}, "agreement": "The 5 values agree on its sign. They span 6 kJ/mol, or 12% of ωB97M-V's.", "its_parts_kJ_per_mol": {"ωB97M-V electronic energy": 59.7, "spin–orbit shift": 0.0, "PBE0-D3(BJ) zero-point energy": -9.8, "heating to 298 K": -0.4}, "PBE0-D3(BJ)_entropy_at_298_K_J_per_mol_K": 6, "ωB97M-V_Gibbs_energy_at_1_bar_kJ_per_mol": {"298 K": 48, "500 K": 45, "700 K": 42}, "D3(BJ)_dispersion's_part_of_PBE0's_value_kJ_per_mol": 1.0}, "barrier": {"path": "One step, in the reactant's spin, in which one molecule of the co-reactant binds to the centre, and passes a hydrogen to the leaving ligand's donor atom. No other mechanism was searched, and one may be faster. Any complex of the two reactants isn't calculated here. Where a Lewis acid meets a base such as NH3 or H2O, the barrier from their complex can be higher by 100 kJ/mol or more.", "no_result": "The learned potential OrbMol-v2 found a saddle point, but neither PBE0-D3(BJ) nor ωB97M-V gave one from it that joins these reactants and products. That doesn't show that there is none."}, "species": [{"species": "AlBr3", "name": "aluminium tribromide", "formula": "AlBr3", "spin": "singlet", "starts_relaxed": {"by the learned potential": 16, "by DFT, until clearly higher": 3}, "in_PBE0-D3(BJ)": {"bonds_to_the_centre": [{"ligand": "Br", "count": 3, "distances_Å": {"Al–Br": 2.225}, "bond_order": 1.03, "relaxed_force_constant_N_per_m": 229, "ligand's_intrinsic_charge_e": -0.27}], "angles_degrees": {"Br–Al–Br": [120]}, "centre's_charge_e": {"intrinsic": 0.82, "Bader": 2.31}, "dipole_moment_D": 0.0, "highest_filled_level_eV": -8.61, "orbital_gap_eV": 6.89, "zero_point_energy_kJ_per_mol": 9.5, "entropy_at_298_K_J_per_mol_K": 345, "strongest_harmonic_infrared_bands_[cm⁻¹,km/mol]": [[170, 15], [507, 283]], "atoms_Å": "Al 0.000 0.000 0.000; Br 0.593 -1.362 -1.656; Br -0.031 2.201 -0.326; Br -0.561 -0.838 1.983"}}, {"species": "NH3", "name": "ammonia", "formula": "H3N", "smiles": "N", "spin": "singlet"}, {"species": "AlBr2(NH2)", "name": "amidodibromoaluminium", "formula": "H2AlBr2N", "spin": "singlet", "starts_relaxed": {"by the learned potential": 24, "by DFT, until clearly higher": 3}, "in_PBE0-D3(BJ)": {"bonds_to_the_centre": [{"ligand": "Br", "count": 2, "distances_Å": {"Al–Br": 2.237}, "bond_order": 1.0, "relaxed_force_constant_N_per_m": 220, "ligand's_intrinsic_charge_e": -0.3}, {"ligand": "NH2", "count": 1, "distances_Å": {"Al–N": 1.747}, "bond_order": 0.94, "relaxed_force_constant_N_per_m": 426, "ligand's_intrinsic_charge_e": -0.38}], "angles_degrees": {"Br–Al–Br": [121], "Br–Al–N": [120]}, "centre's_charge_e": {"intrinsic": 0.99, "Bader": 2.37}, "dipole_moment_D": 2.09, "highest_filled_level_eV": -8.01, "orbital_gap_eV": 6.87, "zero_point_energy_kJ_per_mol": 74.4, "entropy_at_298_K_J_per_mol_K": 345, "strongest_harmonic_infrared_bands_[cm⁻¹,km/mol]": [[385, 143], [479, 96], [696, 140], [861, 116], [1555, 57]], "atoms_Å": "Al 0.000 0.000 0.000; Br -1.794 -0.178 -1.324; Br -0.151 1.017 1.986; N 1.531 -0.662 -0.521; H 2.380 -0.621 0.017; H 1.680 -1.133 -1.398"}}, {"species": "HBr", "name": "hydrogen bromide", "formula": "HBr", "smiles": "Br", "spin": "singlet"}], "run_times": ["search over shapes, conformers and spins, with the learned potential OrbMol-v2, 4 runs (2 to 6 atoms): 10 to 30 s each on 4 vCPUs (AMD EPYC).", "PBE0-D3(BJ) relaxations and vibrations, in the DFT code, 4 runs (2 to 6 atoms): 6 to 224 s each on 4 vCPUs (AMD EPYC).", "single points in four functionals, with PBE0's charges and bond orders, in the DFT code, 4 runs (2 to 6 atoms): 10 to 51 s each on 4 vCPUs (AMD EPYC).", "CCSD(T) in a triple-zeta basis, and MP2 in a quadruple-zeta one, in the DFT code, 2 runs (4 to 6 atoms): 26 to 30 s each on 8 vCPUs (AMD EPYC).", "CCSD(T) in a triple-zeta basis, and MP2 in a quadruple-zeta one, in the DFT code, 2 runs (2 to 4 atoms): 3 s each on 4 vCPUs (AMD EPYC).", "search for the saddle point, with the learned potential OrbMol-v2 (8 atoms): 122 s on 4 vCPUs (AMD EPYC).", "PBE0-D3(BJ) saddle search and vibrations, in the DFT code (8 atoms): 395 s on 4 vCPUs (AMD EPYC).", "ωB97M-V saddle search, relaxations and vibrations, in the DFT code (8 atoms): 404 s on 8 vCPUs (AMD EPYC)."]}